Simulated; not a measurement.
{"formula": "Zn2SnS4", "space_group": "I-42m", "property": "phonon spectrum", "method": {"name": "harmonic phonons by finite displacements in r²SCAN", "program": "The DFT code for the forces and phonopy 4.13 for the interpolation, with our own scripts for the force constants and sums", "known_error": "In our tests of r²SCAN on insulators without moments, the highest optical frequency at Γ, without any longitudinal shift, was typically 1.3% from the measured one (91 crystals) and the entropy at 298 K 1.2% (62), with nine in ten within about 6 and 4%, but one soft polar mode was 30% too low."}, "notes": ["The force constants are from frozen waves at 4 distinct wavevectors, on a superlattice that is at least 10 Å across.", "The LO–TO splitting is from Born charges and ε∞ found by perturbation theory with r²SCAN.", "The optical frequencies at Γ are without the shift of the longitudinal modes.", "The sums over the modes are given whether or not the crystal survives to each temperature, and leave out anharmonicity and thermal expansion.", "An instability between the calculated wavevectors could be missed, as could a weak one to a uniform strain.", "The Debye temperature is that of a Debye spectrum with the same mean frequency, and can lie far from the usual one, which rests on the sound waves.", "The dispersion's lines are in the reciprocal axes of the conventional cell, and run from Γ up to the wave that doubles the primitive cell. A point with * is interpolated, which is least sure for the lowest branches, and can make a real mode imaginary. At ζ = 0 the longitudinal modes have their shift for that direction.", "Wavevectors q are in the reciprocal axes of the conventional cell.", "The values leave out spin–orbit coupling.", "The remaining notes are on the crystal's structure and ground state.", "The gap in r²SCAN is typically 20 to 30% too narrow, by our tests."], "values": {"has_imaginary_modes": false, "highest_frequency_cm-1": 375, "optical_frequencies_at_gamma_cm-1": [96, 96, 102, 115, 115, 152, 216, 235, 243, 243, 278, 278, 294, 324, 342, 344, 350, 350], "highest_longitudinal_frequency_at_gamma_cm-1": 375, "frequencies_at_zone_boundary_cm-1": {"q = (1/2, 1/2, 0)": [49, 66, 73, 76, 77, 103, 104, 127, 156, 221, 232, 236, 247, 273, 285, 303, 321, 344, 353, 353, 354], "q = (1/2, 0, 1/2)": [51, 68, 88, 94, 99, 105, 109, 119, 139, 218, 218, 237, 240, 289, 295, 313, 313, 343, 347, 358, 363], "q = (0, 0, 1)": [73, 73, 74, 74, 91, 112, 112, 112, 117, 204, 240, 240, 263, 289, 289, 297, 316, 348, 349, 349, 372]}, "dispersion_cm-1": {"(ζ, 0, 0)": {"ζ = 0": [0, 0, 0, 96, 98, 102, 115, 116, 152, 216, 235, 243, 243, 278, 294, 315, 324, 342, 344, 350, 366], "ζ = 1/4*": [39, 45, 53, 91, 99, 108, 108, 113, 150, 215, 234, 235, 241, 282, 293, 317, 321, 343, 346, 354, 363], "ζ = 1/2*": [65, 66, 72, 93, 103, 106, 110, 115, 141, 217, 219, 237, 242, 288, 293, 307, 323, 344, 345, 360, 360], "ζ = 3/4*": [72, 73, 77, 89, 91, 106, 112, 117, 125, 206, 234, 240, 253, 290, 294, 296, 319, 344, 348, 354, 367], "ζ = 1": [73, 73, 74, 74, 91, 112, 112, 112, 117, 204, 240, 240, 263, 289, 289, 297, 316, 348, 349, 349, 372]}, "(ζ, ζ, 0)": {"ζ = 0": [0, 0, 0, 96, 98, 102, 115, 116, 152, 216, 235, 243, 243, 278, 294, 315, 324, 342, 344, 350, 366], "ζ = 1/8*": [26, 33, 44, 92, 102, 103, 112, 113, 152, 215, 235, 239, 242, 279, 293, 318, 322, 342, 346, 351, 365], "ζ = 1/4*": [45, 62, 72, 83, 97, 104, 108, 110, 153, 216, 232, 237, 239, 279, 290, 315, 321, 343, 347, 353, 362], "ζ = 3/8*": [51, 73, 74, 79, 82, 101, 104, 121, 155, 219, 231, 236, 243, 276, 287, 307, 321, 345, 348, 354, 358], "ζ = 1/2": [49, 66, 73, 76, 77, 103, 104, 127, 156, 221, 232, 236, 247, 273, 285, 303, 321, 344, 353, 353, 354]}, "(0, 0, ζ)": {"ζ = 0": [0, 0, 0, 96, 96, 102, 115, 115, 160, 216, 243, 243, 259, 278, 278, 294, 324, 344, 350, 350, 375], "ζ = 1/4*": [22, 22, 35, 94, 94, 101, 115, 115, 156, 215, 242, 242, 260, 280, 280, 294, 323, 345, 350, 350, 374], "ζ = 1/2*": [43, 43, 67, 89, 89, 97, 114, 114, 146, 210, 242, 242, 261, 284, 284, 294, 321, 347, 349, 349, 373], "ζ = 3/4*": [60, 60, 83, 83, 93, 94, 113, 113, 132, 206, 241, 241, 262, 287, 287, 296, 318, 348, 349, 349, 372], "ζ = 1": [73, 73, 74, 74, 91, 112, 112, 112, 117, 204, 240, 240, 263, 289, 289, 297, 316, 348, 349, 349, 372]}}, "density_of_states": {"bin_width_cm-1": 20, "percent_of_modes": [0, 1, 5, 8, 11, 13, 2, 4, 0, 0, 4, 9, 6, 1, 9, 7, 2, 15, 4]}, "mean_frequency_cm-1": 209, "mean_frequency_by_element_cm-1": {"Zn": 145, "Sn": 147, "S": 256}, "debye_temperature_of_the_mean_frequency_K": 400, "widest_gap_cm-1": 44, "branch_groups": [{"branches": 9, "range_cm-1": [0, 160], "kinetic_energy_percent": {"Zn": 47, "S": 28, "Sn": 25}}, {"branches": 4, "range_cm-1": [204, 263], "kinetic_energy_percent": {"S": 68, "Zn": 28}}, {"branches": 4, "range_cm-1": [273, 324], "kinetic_energy_percent": {"S": 83, "Zn": 16}}, {"branches": 4, "range_cm-1": [342, 375], "kinetic_energy_percent": {"S": 85, "Sn": 14}}], "zero_point_energy_meV_per_atom": 38.8, "vibrational_free_energy_meV_per_atom": {"50 K": 38, "100 K": 35, "200 K": 18, "298 K": -9, "600 K": -132, "1000 K": -355}, "vibrational_entropy_J_per_K_mol_atoms": {"50 K": 3.5, "100 K": 10.1, "200 K": 21.8, "298 K": 30.4, "600 K": 46.9, "1000 K": 59.4}, "isochoric_heat_capacity_J_per_K_mol_atoms": {"50 K": 6.4, "100 K": 13.2, "200 K": 20.2, "298 K": 22.5, "600 K": 24.3, "1000 K": 24.7}, "isochoric_specific_heat_at_298_K_J_per_g_K": 0.418, "mean_on_site_force_constant_N_per_m": {"Zn": 106, "Sn": 235, "S": 141}, "rms_displacement_along_one_axis_at_298_K_Å": {"Zn": 0.11, "Sn": 0.097, "S": 0.102}, "rms_displacement_along_one_axis_at_0_K_Å": {"Zn": 0.049, "Sn": 0.039, "S": 0.052}, "rms_displacement_by_axis_at_298_K_Å": {"Zn": {"c": 0.112, "perpendicular to c": 0.108}, "Sn": {"c": 0.086, "perpendicular to c": 0.102}, "S": {"c": 0.103, "perpendicular to c": 0.101}}}, "structure": {"cell": {"a": 5.428, "c": 10.711}, "sites": [["Zn", "4d", 0, 0.5, 0.25], ["Sn", "2a", 0, 0, 0], ["S", "8i", 0.2385, 0.2385, 0.3752]], "relaxed_in": "r²SCAN", "starting_structure": "a calculated one, made by putting other elements into a structure from the Materials Project or the Crystallography Open Database and relaxing it with the learned potential PET-OMat"}, "ground_state": {"method": "r²SCAN", "program": "dft", "energy_above_hull_meV_per_atom": 42, "magnetic_order": "none"}, "notes_on_the_results": {"notes": ["The zone's boundary is listed only where a wave doubles the cell. The softest mode there has 43% of its kinetic energy on Sn, 33% on Zn and 24% on S. Sn moves furthest."]}, "run_times": {"this_property": ["r²SCAN single point, 30 runs: from 10 s (7 atoms, 128 k-points) to 26 s (14 atoms, 64 k-points) on 4 vCPUs (AMD EPYC), summing to 10 min.", "r²SCAN DFPT permittivity and Born charges with their ground state (7 atoms, 5×5×5 k-mesh, further k-points of its own for the field's response): 28 s on 4 vCPUs (Intel Xeon Platinum 8488C).", "phonopy, phonon spectrum and thermal properties from given force constants (7 atoms): 2 s on 4 vCPUs (AMD EPYC).", "phonopy, phonon density of states from given force constants (7 atoms): 2 s on 4 vCPUs (AMD EPYC).", "phonopy, phonon dispersion from given force constants (7 atoms): 2 s on 4 vCPUs (AMD EPYC).", "Together these used 43 vCPU-minutes."]}}